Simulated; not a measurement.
{"material": "amorphous SiO₂/largely crystalline HfO₂ with an oxide layer of 50% Tb and 50% Tm", "family": "dipole layers between amorphous silica and largely crystalline hafnia", "design": {"dopant": "Tb", "codopant": "Tm", "share": 50}, "added_cations_1e14_per_cm2": {"Tb": 3.63, "Tm": 3.63}, "method": "Learned potentials made this structure. NEP89 quenched the two films, and PET-MAD relaxed them, and then, with every mass set to 25 u, melted the middle of the stack at 5000 K, held it at 3200 K for 4.5 ps, cooled it to 1400 K in 9 ps and then to 100 K, and relaxed it. r²SCAN in our DFT code at 500 eV (PAW, Γ point, dipole correction) then relaxed it for up to 12 steps, towards 0.12 eV/Å. Atoms tagged 0 stayed where the potentials put them, and those tagged 2 moved as one body. The undoped stacks' and crystalline oxides' values were calculated beforehand in our DFT code, with the same PAW files. A threshold shift is the vacuum step of a blank, which is the same stack with a layer of HfO₂, less this stack's. The learned potential is poor for open 4f shells, so it melted Y in place of Tb, and only the DFT relaxation tells the two apart. There Tb is trivalent, with its 4f electrons held in the core, so their levels are left out of the gap. The learned potential is poor for open 4f shells, so it melted Lu in place of Tm, and only the DFT relaxation tells the two apart. There Tm is trivalent, with its 4f electrons held in the core, so their levels are left out of the gap.", "check_against_measurements": "This method missed its check: for six elements, differences between mean shifts were 0.32 V off, where 0.25 was allowed and predicting no change gives 0.44. That supports a large change's direction, and not its size. The other quantities are unchecked. No measured shift was compared for Tb. No measured shift was compared for Tm.", "limits": "There is no silicon channel, gate metal or fixed charge, and the layer was put at the interface by hand. The potentials have no explicit long-range electrostatics. PET-MAD's energies favour large dipoles more than r²SCAN's do, so it probably exaggerates differences between layers. The slab's free faces can set its gap. The melt's height is fixed by an assumed volume for each oxide, which the added thickness mostly repeats.", "note": "This is one small glass. Its step scatters from glass to glass by 0.6 to 1.2 V, depending on the layer, so only the mean of many is a prediction. A state's shares are as our DFT code divides it among the atoms, and another division would give other shares.", "caution": "Some of these results are doubtful; see the notes after them.", "zero_of_the_shifts": "The blank only adds HfO₂ to HfO₂, which should shift nothing, yet its vacuum step lies 0.26 ± 0.05 V from that of the stack with no layer, for an unknown cause. So the zero of these shifts is unsure by about that much, and those from the blank were mostly more negative than the measured ones.", "threshold_shift_of_all_cells_V": {"mean": -0.295, "standard_error": 0.077, "cells": 128, "mean_from_the_stack_with_no_layer": -0.03}, "r2SCAN": {"vacuum_step_hafnia_less_silica_eV": -0.845, "slab_gap_eV": 4.44, "highest_filled_state_shares": {"Si": 0.01, "O": 0.95, "Hf": 0.02, "Tb": 0.01, "Tm": 0.0}, "lowest_empty_state_shares": {"Si": 0.0, "O": 0.39, "Hf": 0.6, "Tb": 0.0, "Tm": 0.0}, "threshold_shift_V": -1.021, "largest_force_left_eV_per_angstrom": 0.133, "dopants": {"Tb": {"effective_coordination_number": 5.92, "oxygen_bond_angstrom": 2.301, "share_of_its_oxygens_on_Si": 0.57, "share_of_its_oxygens_on_Hf": 0.48}, "Tm": {"effective_coordination_number": 5.07, "oxygen_bond_angstrom": 2.191, "share_of_its_oxygens_on_Si": 0.65, "share_of_its_oxygens_on_Hf": 0.45}}, "Si_O_Si_bridges": 39, "oxygens_on_one_Si": 18, "O_O_bonds": 0}, "structure_from_the_learned_potentials": {"cell_angstrom": [10.5, 10.5, 29.0], "elements": "Si O O O O Si O Si O O O O O O O O Si O O O O Si Si O Si Si Si Si O O O O O O O O O Si O O O Si Si O O O Si O Si Si Si Si O O Si O O O O O O O Si Si O O Si Si O Si O O O O O O O Hf O O O O O O Hf Hf Hf Hf Hf Hf Hf O O Hf Hf Hf Hf Hf Hf Hf Hf Hf Hf O O O O O Hf O O O Hf O O Hf O O O O O O O O O O O O O Hf O O Hf O O O O O Hf O O O O O O O Tb O O Tb O Tm O O O O Tm O O Tb O Tm Tb Tm", "tags": "00000110011001011111111110001000100000011011111001110100100101001111111022111212111212111222212111111221221221112122111222122212221122221112211211111111111111111111", "positions_angstrom": [[9.438, 1.567, 7.236], [3.667, 6.087, 7.396], [10.252, 8.343, 5.616], [7.912, 2.169, 7.389], [0.241, 3.894, 8.517], [10.475, 9.099, 11.643], [1.409, 1.98, 10.64], [0.986, 3.529, 7.144], [6.335, 0.138, 7.151], [5.418, 2.42, 11.485], [7.45, 7.293, 9.998], [3.45, 8.221, 8.919], [4.907, 9.695, 5.259], [10.211, 0.081, 11.032], [9.073, 8.654, 8.115], [3.29, 6.263, 11.595], [4.356, 5.229, 16.327], [5.591, 1.356, 13.736], [5.929, 2.373, 9.006], [5.818, 7.08, 12.003], [1.503, 8.706, 11.932], [5.416, 3.4, 10.207], [9.225, 3.729, 15.821], [5.162, 9.326, 15.718], [10.469, 5.113, 9.571], [6.342, 1.71, 7.506], [2.511, 9.424, 8.329], [1.383, 8.343, 5.819], [4.14, 6.014, 17.806], [2.467, 2.821, 7.266], [5.47, 8.047, 7.199], [5.261, 2.635, 6.69], [9.783, 8.869, 13.113], [9.355, 0.16, 6.456], [1.267, 4.969, 6.47], [10.402, 2.577, 6.38], [9.43, 6.233, 8.856], [3.481, 10.419, 5.671], [10.253, 1.352, 8.63], [1.76, 10.241, 9.459], [5.162, 6.528, 9.453], [2.72, 5.62, 6.149], [1.886, 2.353, 12.154], [9.836, 4.684, 10.994], [4.75, 10.206, 11.703], [2.036, 4.002, 11.999], [2.749, 4.998, 10.831], [7.583, 8.795, 5.87], [6.082, 9.27, 6.335], [4.785, 1.168, 12.346], [6.264, 6.354, 10.629], [8.891, 7.624, 9.375], [2.229, 6.995, 5.385], [9.82, 8.094, 10.594], [9.071, 9.065, 6.527], [2.196, 9.582, 5.1], [3.212, 1.62, 12.628], [1.453, 8.596, 7.425], [3.56, 4.339, 5.483], [6.408, 4.698, 10.595], [3.37, 10.364, 7.311], [1.539, 5.544, 9.856], [4.518, 7.212, 8.208], [3.714, 2.834, 6.169], [8.872, 5.121, 16.431], [5.34, 3.937, 16.429], [9.045, 8.909, 14.591], [1.285, 5.085, 15.786], [0.695, 2.236, 13.247], [0.604, 0.819, 9.894], [3.887, 4.042, 10.076], [3.457, 1.497, 5.24], [0.351, 9.79, 21.873], [3.855, 2.016, 22.081], [9.334, 5.792, 19.413], [0.13, 0.679, 18.018], [1.653, 10.039, 14.812], [7.354, 0.544, 23.462], [5.587, 3.464, 20.138], [7.35, 9.79, 21.875], [4.465, 0.972, 18.918], [3.692, 3.357, 18.265], [2.189, 3.362, 20.307], [5.602, 6.951, 23.893], [7.41, 4.879, 19.705], [3.853, 0.542, 23.46], [9.074, 2.057, 18.65], [7.547, 9.837, 19.778], [2.062, 7.376, 18.181], [2.102, 8.381, 22.358], [9.103, 3.134, 22.377], [9.101, 4.508, 23.847], [2.104, 1.694, 23.897], [5.639, 7.396, 18.54], [5.603, 8.381, 22.357], [0.275, 9.816, 19.658], [2.157, 1.998, 18.544], [5.633, 2.457, 18.08], [3.248, 9.663, 15.996], [3.866, 4.7, 19.776], [3.723, 9.903, 19.811], [7.352, 5.8, 23.472], [3.852, 5.801, 23.471], [5.622, 8.841, 20.147], [9.102, 6.95, 23.893], [5.601, 9.755, 23.824], [8.496, 3.574, 14.344], [2.1, 4.508, 23.846], [5.603, 3.133, 22.378], [2.539, 0.938, 16.846], [9.87, 7.876, 15.5], [9.174, 0.603, 20.086], [0.352, 5.8, 23.47], [6.115, 1.608, 16.324], [3.85, 4.541, 21.892], [0.353, 0.544, 23.46], [0.881, 5.872, 17.163], [0.46, 3.184, 18.407], [0.334, 8.327, 18.245], [0.351, 4.542, 21.891], [5.602, 4.509, 23.846], [7.353, 4.542, 21.891], [2.093, 8.548, 20.15], [0.353, 2.019, 22.082], [9.105, 9.753, 23.826], [2.101, 6.95, 23.891], [2.001, 0.554, 19.897], [3.852, 7.264, 22.076], [0.351, 7.264, 22.074], [9.103, 8.38, 22.358], [5.496, 6.058, 20.04], [9.12, 3.395, 20.27], [2.104, 3.133, 22.377], [9.103, 1.693, 23.899], [7.352, 7.264, 22.075], [7.354, 2.018, 22.083], [0.417, 3.653, 15.602], [7.433, 3.438, 18.349], [0.408, 4.641, 19.793], [5.605, 1.693, 23.9], [2.103, 9.755, 23.826], [2.091, 5.844, 19.587], [9.074, 8.605, 20.221], [3.848, 9.789, 21.872], [3.801, 8.705, 18.154], [2.389, 7.883, 16.225], [1.408, 7.946, 14.141], [0.895, 5.75, 14.345], [7.229, 8.742, 18.021], [0.461, 1.098, 15.648], [9.11, 10.408, 15.237], [9.188, 6.905, 17.463], [3.554, 8.339, 13.721], [7.256, 0.883, 18.484], [9.02, 2.298, 16.549], [7.143, 6.204, 18.15], [6.355, 2.931, 14.782], [2.867, 4.745, 15.835], [5.109, 6.194, 15.31], [10.319, 4.248, 12.997], [7.474, 8.593, 14.597], [5.551, 7.774, 14.096], [7.044, 10.204, 16.3], [3.637, 8.354, 11.595]]}, "structure_after_r2SCAN": {"cell_angstrom": [10.5, 10.5, 29.0], "elements": "Si O O O O Si O Si O O O O O O O O Si O O O O Si Si O Si Si Si Si O O O O O O O O O Si O O O Si Si O O O Si O Si Si Si Si O O Si O O O O O O O Si Si O O Si Si O Si O O O O O O O Hf O O O O O O Hf Hf Hf Hf Hf Hf Hf O O Hf Hf Hf Hf Hf Hf Hf Hf Hf Hf O O O O O Hf O O O Hf O O Hf O O O O O O O O O O O O O Hf O O Hf O O O O O Hf O O O O O O O Tb O O Tb O Tm O O O O Tm O O Tb O Tm Tb Tm", "tags": "00000110011001011111111110001000100000011011111001110100100101001111111022111212111212111222212111111221221221112122111222122212221122221112211211111111111111111111", "positions_angstrom": [[9.438, 1.567, 7.236], [3.667, 6.087, 7.396], [10.252, 8.343, 5.616], [7.912, 2.169, 7.389], [0.241, 3.894, 8.517], [10.759, 9.054, 11.528], [1.445, 2.051, 10.515], [0.986, 3.529, 7.144], [6.335, 0.138, 7.151], [5.628, 2.501, 11.569], [7.548, 7.38, 10.019], [3.45, 8.221, 8.919], [4.907, 9.695, 5.259], [10.343, 0.057, 11.049], [9.073, 8.654, 8.115], [3.236, 6.297, 11.7], [4.635, 4.921, 16.073], [5.576, 0.955, 13.575], [5.93, 2.361, 9.022], [5.91, 7.029, 11.932], [1.808, 8.719, 11.726], [5.52, 3.426, 10.222], [9.431, 3.504, 15.654], [5.557, 8.986, 15.708], [10.515, 5.129, 9.561], [6.342, 1.71, 7.506], [2.511, 9.424, 8.329], [1.383, 8.343, 5.819], [4.534, 5.757, 17.511], [2.467, 2.821, 7.266], [5.47, 8.047, 7.199], [5.261, 2.635, 6.69], [10.119, 8.626, 12.96], [9.355, 0.16, 6.456], [1.267, 4.969, 6.47], [10.402, 2.577, 6.38], [9.43, 6.233, 8.856], [3.481, 10.419, 5.671], [10.253, 1.352, 8.63], [1.786, 10.282, 9.419], [5.208, 6.621, 9.483], [2.72, 5.62, 6.149], [2.001, 2.305, 12.021], [9.894, 4.712, 10.982], [4.896, 10.275, 11.202], [2.134, 3.954, 11.966], [2.801, 5.022, 10.867], [7.583, 8.795, 5.87], [6.082, 9.27, 6.335], [4.902, 1.079, 12.115], [6.401, 6.361, 10.56], [8.994, 7.649, 9.372], [2.229, 6.995, 5.385], [10.067, 8.089, 10.459], [9.071, 9.065, 6.527], [2.196, 9.582, 5.1], [3.344, 1.548, 12.364], [1.453, 8.596, 7.425], [3.56, 4.339, 5.483], [6.552, 4.721, 10.467], [3.37, 10.364, 7.311], [1.614, 5.516, 9.83], [4.518, 7.212, 8.208], [3.714, 2.834, 6.169], [9.187, 4.956, 16.172], [5.68, 3.68, 16.159], [9.413, 8.673, 14.441], [1.57, 4.841, 15.602], [0.852, 2.103, 13.129], [0.636, 0.84, 9.868], [4.009, 4.107, 10.146], [3.457, 1.497, 5.24], [0.782, 9.573, 21.622], [4.287, 1.8, 21.83], [9.74, 5.559, 19.175], [0.577, 0.498, 17.785], [1.892, 9.887, 14.447], [7.785, 0.327, 23.21], [6.0, 3.224, 19.886], [7.781, 9.573, 21.623], [4.884, 0.684, 18.585], [4.11, 3.108, 18.028], [2.595, 3.135, 20.046], [6.033, 6.734, 23.641], [7.815, 4.643, 19.455], [4.285, 0.326, 23.209], [9.491, 1.832, 18.434], [7.985, 9.591, 19.542], [2.479, 7.198, 17.924], [2.534, 8.164, 22.106], [9.534, 2.918, 22.126], [9.532, 4.292, 23.595], [2.535, 1.477, 23.646], [6.041, 7.162, 18.316], [6.034, 8.164, 22.106], [0.716, 9.606, 19.414], [2.555, 1.757, 18.241], [6.036, 2.212, 17.822], [3.63, 9.604, 15.44], [4.265, 4.462, 19.525], [4.159, 9.655, 19.564], [7.783, 5.584, 23.22], [4.283, 5.584, 23.22], [6.083, 8.619, 19.92], [9.533, 6.733, 23.641], [6.032, 9.538, 23.573], [8.656, 3.326, 14.195], [2.532, 4.292, 23.595], [6.035, 2.916, 22.127], [2.926, 0.8, 16.461], [10.28, 7.66, 15.315], [9.597, 0.373, 19.841], [0.783, 5.583, 23.219], [6.49, 1.387, 16.036], [4.282, 4.324, 21.641], [0.784, 0.327, 23.209], [1.25, 5.696, 16.948], [0.876, 2.992, 18.13], [0.745, 8.139, 18.008], [0.783, 4.325, 21.64], [6.033, 4.292, 23.594], [7.784, 4.326, 21.64], [2.482, 8.344, 19.921], [0.784, 1.802, 21.83], [9.536, 9.536, 23.574], [2.532, 6.733, 23.639], [2.45, 0.327, 19.605], [4.284, 7.048, 21.824], [0.783, 7.047, 21.822], [9.534, 8.163, 22.106], [5.881, 5.828, 19.798], [9.553, 3.169, 20.023], [2.536, 2.916, 22.126], [9.535, 1.476, 23.648], [7.783, 7.047, 21.823], [7.786, 1.802, 21.832], [0.629, 3.474, 15.381], [7.838, 3.202, 18.109], [0.84, 4.432, 19.532], [6.037, 1.476, 23.648], [2.535, 9.539, 23.574], [2.518, 5.632, 19.324], [9.515, 8.373, 19.986], [4.279, 9.572, 21.621], [4.251, 8.313, 18.082], [2.786, 7.88, 15.979], [1.767, 7.724, 13.888], [1.233, 5.562, 14.184], [7.724, 8.46, 17.814], [0.776, 0.948, 15.387], [9.436, 10.178, 15.05], [9.551, 6.726, 17.281], [3.972, 8.52, 13.568], [7.655, 0.644, 18.253], [9.342, 2.057, 16.358], [7.53, 5.935, 17.912], [6.5, 2.654, 14.433], [3.13, 4.389, 15.67], [5.238, 5.834, 14.912], [10.45, 4.156, 12.954], [7.851, 8.297, 14.43], [5.866, 7.578, 14.051], [7.437, 9.981, 16.158], [3.946, 8.341, 11.411]]}, "notes_on_the_results": {"known_limit": "Where our DFT code holds a lanthanide's 4f shell in the core, it uses pslibrary's PAW files with an added f projector. That projector was set by agreement with VASP, so a repeat in VASP isn't wholly independent. "}, "run_times": ["melt and quench of 2 cells with the learned potential PET-MAD, 64 runs (164 atoms): 1,967 to 5,433 s each on 4 vCPUs (AMD EPYC, Intel Xeon).", "r²SCAN relaxation in our DFT code, 128 runs (164 atoms): 155 to 978 s each on 16 vCPUs (AMD EPYC, Intel Xeon).", "HSE06 single point in our DFT code, 4 runs (164 atoms): 608 to 1,750 s each on 16 vCPUs (AMD EPYC, Intel Xeon)."]}